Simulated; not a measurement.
{"series": "Films of Zr3Al (L12) with diffuse faces", "what_changes": "the face and the current's direction", "about": "These values are gathered from the members' own records, and the series may have further members that aren't given here. A pair of members is compared in the methods that have both. The methods disagree on it if two put it in opposite orders, each by more than any stated margin, and it's otherwise too close to tell if one is within that margin. Signs are counted likewise. A percentage is null where the mean size is within the margin. Agreement between methods doesn't show that they're right.", "quantities": [{"quantity": "the resistivity at 10 nm and 295 K, in µΩ cm", "methods_and_checks": ["Plane-wave PAW DFT, on perfect crystals, each at its functional's own 0 K lattice. Each film or square line is a flawless single crystal at 295 K, with the bulk's bands, and with walls that are assumed to scatter every electron diffusely. Grain boundaries, liners, surface states and confinement are left out, so the narrowest widths only show that model's limit. It's solved in the relaxation-time approximation, in which each state takes the transport time of the nearest patch of the Fermi surface in the bulk's full Boltzmann solution for scattering by phonons. A mean is over 192 evenly spread orientations, as for long grains in series. This model passed its lab check on elemental metals' films. With diffuse faces the main method differed from 16 measured rises in resistivity of thin single-crystal films, of 6 elemental metals and nearly all from one laboratory, by 39% on average (12 too low), where our limit for passing is 50%, and gave about half of the one magnet's. It differed from 12 less certain values by a factor of 1.5 on average. An earlier study of this model missed a stricter limit on more films. Lines are unchecked. No compound has a firm check. The indices count a conventional cell whose a, b and c are 4.38, 4.38 and 4.38 Å."], "members": [{"member": "(001), with the current along [100]", "r²SCAN": 42.7, "PBEsol": 37.9, "RPBE": 41.7, "r²SCAN with spin–orbit coupling": 42.9}, {"member": "(001), with the current at right angles to [100]", "r²SCAN": 42.7, "PBEsol": 37.9, "RPBE": 41.7, "r²SCAN with spin–orbit coupling": 42.9}, {"member": "(110), with the current along [001]", "r²SCAN": 43.5, "PBEsol": 38.7, "RPBE": 42.6, "r²SCAN with spin–orbit coupling": 43.7}, {"member": "(110), with the current at right angles to [001]", "r²SCAN": 41.9, "PBEsol": 37.0, "RPBE": 41.0, "r²SCAN with spin–orbit coupling": 42.1}, {"member": "(111), with the current along [10-1]", "r²SCAN": 41.8, "PBEsol": 36.8, "RPBE": 40.7, "r²SCAN with spin–orbit coupling": 42.0}, {"member": "(111), with the current at right angles to [10-1]", "r²SCAN": 41.8, "PBEsol": 36.8, "RPBE": 40.7, "r²SCAN with spin–orbit coupling": 42.0}], "agreement": {"margin": 0.4, "all methods": {"on_each_member's_sign": {"agree": 6, "disagree": 0}, "on_each_pair's_order": {"agree": 11, "disagree": 0, "too_close_to_tell": 4}}, "PBEsol against r²SCAN": {"on_each_member's_sign": {"agree": 6, "disagree": 0}, "on_each_pair's_order": {"agree": 11, "disagree": 0, "too_close_to_tell": 4}, "mean_difference": -4.88, "mean_absolute_difference_as_percent_of_the_mean_size": 11.5, "mean_absolute_difference_in_changes_between_members_as_percent_of_their_mean_size": 14.2}, "RPBE against r²SCAN": {"on_each_member's_sign": {"agree": 6, "disagree": 0}, "on_each_pair's_order": {"agree": 11, "disagree": 0, "too_close_to_tell": 4}, "mean_difference": -1.0, "mean_absolute_difference_as_percent_of_the_mean_size": 2.4, "mean_absolute_difference_in_changes_between_members_as_percent_of_their_mean_size": 13.3}, "r²SCAN with spin–orbit coupling against r²SCAN": {"on_each_member's_sign": {"agree": 6, "disagree": 0}, "on_each_pair's_order": {"agree": 11, "disagree": 0, "too_close_to_tell": 4}, "mean_difference": 0.2, "mean_absolute_difference_as_percent_of_the_mean_size": 0.5, "mean_absolute_difference_in_changes_between_members_as_percent_of_their_mean_size": 0.0}}}]}